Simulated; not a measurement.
{"material": "amorphous SiO₂/largely crystalline HfO₂ with an oxide layer of Sn, at 3.6×10¹⁴ cations/cm²", "family": "thinner and thicker dipole layers between amorphous silica and largely crystalline hafnia", "design": {"dopant": "Sn", "codopant": null, "share": 50, "cations": 4}, "added_cations_1e14_per_cm2": {"Sn": 3.63}, "method": "Learned potentials made this structure. NEP89 quenched the two films, and PET-MAD relaxed them, and then, with every mass set to 25 u, melted the middle of the stack at 5000 K, held it at 3200 K for 4.5 ps, cooled it to 1400 K in 9 ps and then to 100 K, and relaxed it. r²SCAN at 500 eV (PAW, Γ point, dipole correction) then relaxed it for up to 12 steps, towards 0.12 eV/Å. Atoms tagged 0 stayed where the potentials put them, and those tagged 2 moved as one body. The undoped stacks' and crystalline oxides' values were calculated beforehand in the DFT code, with the same PAW files. A threshold shift is the vacuum step of a blank, which is the same stack with a layer of HfO₂, less this stack's. The blank's layer has as many cations as this one. What HSE06 adds to the blank is taken from a blank with eight. No cell was tested for whether bonds still join the silica to the hafnia.", "check_against_measurements": "At this dose the method failed its check. With La, Al and Y, mean shifts from the blank were 0.165 V off, where predicting no shift gives 0.166, though the three came out in the measured order. From the stack with no layer, which wasn't the check's zero, they were 0.05 V off. The measured values were interpolated or scaled from other doses, and the other elements and quantities are unchecked at this one. No measured shift was compared for Sn.", "limits": "There is no silicon channel, gate metal or fixed charge, and the layer was put at the interface by hand. The potentials have no explicit long-range electrostatics. PET-MAD's energies favour large dipoles more than r²SCAN's do, so it probably exaggerates differences between layers. The slab's free faces can set its gap. The melt's height is fixed by an assumed volume for each oxide, which the added thickness mostly repeats.", "note": "This is one small glass. Its step scatters from glass to glass by 0.6 to 1.2 V, depending on the layer, so only the mean of many is a prediction. A state's shares are as the DFT code divides it among the atoms, and another division would give other shares.", "zero_of_the_shifts": "The blank only adds HfO₂ to HfO₂, which should shift nothing, yet its vacuum step lies 0.21 ± 0.05 V from that of the stack with no layer, for an unknown cause. So the zero of these shifts is unsure by about that much, and those from the blank were mostly more negative than the measured ones. This layer's mean shift is negative from the blank and positive from the stack with no layer, so the calculation doesn't show which way it moves a threshold.", "threshold_shift_of_all_cells_V": {"mean": -0.082, "standard_error": 0.066, "cells": 118, "mean_from_the_stack_with_no_layer": 0.111}, "r2SCAN": {"vacuum_step_hafnia_less_silica_eV": -1.233, "slab_gap_eV": 2.984, "highest_filled_state_shares": {"Si": 0.0, "O": 0.95, "Hf": 0.05, "Sn": 0.0}, "lowest_empty_state_shares": {"Si": 0.04, "O": 0.58, "Hf": 0.06, "Sn": 0.32}, "threshold_shift_V": 0.545, "largest_force_left_eV_per_angstrom": 0.1, "dopants": {"Sn": {"effective_coordination_number": 4.51, "oxygen_bond_angstrom": 2.006, "share_of_its_oxygens_on_Si": 0.56, "share_of_its_oxygens_on_Hf": 0.5}}, "Si_O_Si_bridges": 40, "oxygens_on_one_Si": 16, "O_O_bonds": 0}, "structure_from_the_learned_potentials": {"cell_angstrom": [10.5, 10.5, 28.0], "elements": "Si O O O O O O O O O Si O Si O O Si Si Si O O O O Si O O O O O Si O O Si O O O Si Si O O O O O O O O Si O Si O O Si Si Si O Si Si Si Si O O Si O O Si O O O Si O O Si O O O Hf Hf Hf O O Hf Hf O O O O Hf O O O Hf O O Hf O O O Hf O O Hf Hf Hf O Hf O O O O Hf O Hf O O O Hf Hf O O O O Hf O Hf O Hf O O O O Hf O O O O O O O Hf O O O O Hf Hf Sn Sn O Sn O O O O O O Sn O", "tags": "101111111000101100001001001001001111110001001000101111111000110011000111211211111111222211121212121221211221222221112122212122121222112111211222111111111111", "positions_angstrom": [[6.135, 3.799, 11.601], [1.604, 3.578, 8.626], [9.047, 1.57, 9.758], [1.149, 5.275, 10.526], [4.233, 10.098, 13.227], [8.103, 9.571, 9.673], [7.566, 0.705, 11.592], [5.595, 4.867, 10.552], [5.279, 9.772, 10.701], [5.848, 6.997, 8.989], [1.526, 3.075, 7.093], [8.261, 9.441, 5.362], [8.417, 1.981, 11.212], [1.726, 1.472, 7.028], [1.369, 7.257, 12.033], [2.001, 6.626, 10.697], [8.939, 3.014, 6.008], [4.393, 4.19, 7.035], [9.164, 0.213, 7.485], [5.529, 4.785, 5.977], [3.703, 1.283, 9.95], [5.599, 0.946, 6.191], [9.341, 0.075, 5.868], [8.984, 9.538, 18.418], [7.541, 5.536, 7.547], [2.897, 3.779, 6.43], [0.742, 2.654, 14.131], [0.413, 10.182, 5.606], [8.28, 0.438, 8.806], [8.294, 8.285, 16.406], [4.138, 5.215, 8.268], [7.196, 8.347, 5.994], [3.115, 3.633, 10.753], [8.467, 6.481, 14.226], [0.005, 9.096, 10.02], [0.027, 3.31, 12.756], [1.428, 8.871, 9.326], [5.69, 8.033, 13.91], [1.435, 9.415, 7.846], [3.192, 10.084, 5.958], [8.231, 4.339, 5.305], [9.21, 2.341, 12.611], [5.116, 2.912, 7.731], [6.744, 0.899, 8.521], [8.543, 7.007, 9.614], [7.1, 5.345, 5.987], [7.702, 2.66, 7.032], [7.386, 6.855, 8.49], [2.694, 9.469, 10.13], [7.171, 6.848, 5.307], [1.581, 3.796, 10.223], [4.771, 5.906, 9.603], [3.64, 2.209, 11.246], [7.54, 3.336, 11.003], [4.077, 10.216, 9.739], [4.401, 8.93, 14.318], [9.048, 8.425, 10.31], [1.708, 10.411, 6.589], [7.702, 8.119, 7.524], [9.097, 1.572, 5.217], [5.305, 4.086, 14.519], [3.012, 8.078, 14.51], [4.488, 10.1, 8.187], [6.295, 1.896, 7.329], [1.648, 7.295, 9.258], [8.79, 3.19, 15.861], [5.653, 8.899, 6.012], [4.717, 10.113, 6.577], [10.487, 3.394, 6.519], [0.691, 2.934, 11.283], [1.706, 8.868, 15.044], [3.637, 6.491, 10.602], [4.75, 5.985, 22.783], [1.357, 8.515, 16.689], [10.112, 6.924, 13.095], [6.189, 9.488, 21.256], [0.247, 2.262, 16.257], [5.928, 2.824, 15.428], [0.244, 8.343, 14.528], [7.944, 0.79, 18.788], [2.083, 7.765, 18.594], [3.544, 9.156, 18.514], [6.365, 2.164, 19.185], [5.512, 5.472, 15.418], [2.308, 5.987, 22.732], [0.939, 2.487, 21.251], [10.001, 9.487, 22.783], [5.074, 0.738, 20.965], [3.263, 6.304, 17.813], [5.431, 2.566, 17.53], [6.483, 9.51, 19.073], [10.323, 7.737, 20.969], [5.132, 9.772, 17.567], [5.075, 7.736, 20.97], [0.605, 0.602, 17.372], [10.324, 4.238, 20.967], [9.922, 9.465, 16.616], [2.308, 2.487, 22.725], [6.172, 4.307, 13.149], [8.855, 4.236, 22.36], [6.192, 2.487, 21.261], [8.716, 4.194, 17.721], [10.001, 5.986, 22.783], [7.665, 7.704, 18.515], [6.003, 7.608, 16.995], [5.074, 4.236, 20.969], [2.35, 0.735, 20.769], [1.847, 10.472, 14.858], [0.94, 5.988, 21.257], [2.309, 9.491, 22.73], [3.602, 4.234, 22.357], [7.56, 2.49, 22.739], [7.602, 4.232, 20.776], [4.032, 3.943, 17.926], [5.171, 5.73, 17.552], [2.046, 4.35, 18.49], [7.602, 0.742, 20.776], [1.575, 2.479, 19.119], [7.601, 7.737, 20.775], [4.75, 9.486, 22.78], [3.602, 0.735, 22.355], [9.073, 2.347, 18.435], [6.189, 5.986, 21.259], [8.787, 6.132, 18.188], [3.604, 7.735, 22.358], [7.559, 9.49, 22.73], [6.775, 0.855, 17.02], [2.352, 4.238, 20.771], [1.118, 9.467, 19.209], [8.854, 7.736, 22.359], [10.003, 2.485, 22.78], [10.323, 0.736, 20.965], [0.37, 4.064, 17.288], [9.351, 0.628, 15.645], [4.75, 2.484, 22.784], [3.814, 3.564, 14.22], [2.268, 2.326, 16.248], [2.204, 0.613, 18.613], [7.56, 5.988, 22.732], [6.702, 4.237, 17.532], [6.174, 6.333, 19.138], [2.352, 7.736, 20.774], [0.939, 9.487, 21.255], [8.855, 0.736, 22.36], [5.9, 0.16, 12.332], [2.646, 1.854, 14.353], [4.115, 1.03, 17.878], [6.998, 7.268, 15.153], [4.633, 9.657, 15.73], [10.329, 4.881, 12.984], [2.8, 1.568, 12.436], [1.11, 6.018, 19.15], [9.032, 8.035, 11.875], [6.744, 0.358, 14.114], [7.637, 1.623, 15.233], [5.219, 2.384, 11.737]]}, "structure_after_r2SCAN": {"cell_angstrom": [10.5, 10.5, 28.0], "elements": "Si O O O O O O O O O Si O Si O O Si Si Si O O O O Si O O O O O Si O O Si O O O Si Si O O O O O O O O Si O Si O O Si Si Si O Si Si Si Si O O Si O O Si O O O Si O O Si O O O Hf Hf Hf O O Hf Hf O O O O Hf O O O Hf O O Hf O O O Hf O O Hf Hf Hf O Hf O O O O Hf O Hf O O O Hf Hf O O O O Hf O Hf O Hf O O O O Hf O O O O O O O Hf O O O O Hf Hf Sn Sn O Sn O O O O O O Sn O", "tags": "101111111000101100001001001001001111110001001000101111111000110011000111211211111111222211121212121221211221222221112122212122121222112111211222111111111111", "positions_angstrom": [[6.274, 3.81, 11.497], [1.604, 3.578, 8.626], [9.136, 1.568, 9.698], [1.202, 5.331, 10.462], [4.386, 10.298, 13.314], [8.132, 9.57, 9.682], [7.654, 0.767, 11.495], [5.697, 4.814, 10.421], [5.261, 9.836, 10.728], [5.848, 6.997, 8.989], [1.526, 3.075, 7.093], [8.261, 9.441, 5.362], [8.561, 2.017, 11.16], [1.726, 1.472, 7.028], [1.457, 7.277, 12.01], [2.106, 6.643, 10.69], [8.939, 3.014, 6.008], [4.393, 4.19, 7.035], [9.164, 0.213, 7.485], [5.529, 4.785, 5.977], [3.811, 1.392, 9.83], [5.599, 0.946, 6.191], [9.341, 0.075, 5.868], [9.32, 9.496, 18.211], [7.541, 5.536, 7.547], [2.897, 3.779, 6.43], [0.957, 2.629, 14.059], [0.413, 10.182, 5.606], [8.28, 0.438, 8.806], [8.48, 8.42, 16.16], [4.138, 5.215, 8.268], [7.196, 8.347, 5.994], [3.165, 3.702, 10.726], [8.595, 6.386, 14.174], [0.039, 9.016, 10.012], [0.157, 3.291, 12.76], [1.483, 8.911, 9.337], [5.884, 8.111, 13.694], [1.435, 9.415, 7.846], [3.192, 10.084, 5.958], [8.231, 4.339, 5.305], [9.308, 2.336, 12.619], [5.116, 2.912, 7.731], [6.744, 0.899, 8.521], [8.537, 6.995, 9.621], [7.1, 5.345, 5.987], [7.702, 2.66, 7.032], [7.386, 6.855, 8.49], [2.673, 9.64, 10.146], [7.171, 6.848, 5.307], [1.624, 3.838, 10.203], [4.808, 5.885, 9.584], [3.738, 2.275, 11.15], [7.711, 3.385, 10.946], [4.093, 10.297, 9.726], [4.57, 8.935, 14.179], [9.066, 8.407, 10.304], [1.708, 10.411, 6.589], [7.702, 8.119, 7.524], [9.097, 1.572, 5.217], [5.486, 4.075, 14.4], [3.204, 8.035, 14.212], [4.488, 10.1, 8.187], [6.295, 1.896, 7.329], [1.859, 7.366, 9.264], [9.079, 3.232, 15.633], [5.653, 8.899, 6.012], [4.717, 10.113, 6.577], [10.487, 3.394, 6.519], [0.732, 2.959, 11.24], [1.92, 8.779, 14.846], [3.732, 6.442, 10.656], [5.14, 5.972, 22.573], [1.682, 8.455, 16.494], [10.207, 6.888, 13.031], [6.578, 9.476, 21.047], [0.481, 2.227, 16.222], [6.222, 2.833, 15.248], [0.405, 8.273, 14.441], [8.312, 0.772, 18.561], [2.417, 7.758, 18.4], [3.892, 9.148, 18.371], [6.771, 2.162, 18.98], [5.68, 5.468, 15.28], [2.698, 5.974, 22.522], [1.328, 2.475, 21.042], [10.39, 9.474, 22.573], [5.464, 0.725, 20.756], [3.578, 6.255, 17.647], [5.786, 2.552, 17.349], [6.843, 9.516, 18.876], [10.713, 7.725, 20.759], [5.45, 9.779, 17.418], [5.465, 7.724, 20.76], [0.872, 0.509, 17.213], [10.714, 4.225, 20.757], [10.215, 9.461, 16.368], [2.698, 2.475, 22.515], [6.309, 4.351, 13.018], [9.244, 4.223, 22.15], [6.581, 2.474, 21.052], [9.04, 4.242, 17.459], [10.39, 5.974, 22.573], [7.994, 7.719, 18.285], [6.293, 7.578, 16.842], [5.464, 4.223, 20.759], [2.74, 0.722, 20.56], [1.969, 10.379, 14.653], [1.329, 5.975, 21.047], [2.698, 9.478, 22.52], [3.992, 4.222, 22.148], [7.949, 2.477, 22.529], [7.992, 4.22, 20.566], [4.366, 3.903, 17.743], [5.486, 5.694, 17.403], [2.382, 4.356, 18.284], [7.992, 0.73, 20.566], [1.878, 2.463, 18.897], [7.991, 7.724, 20.565], [5.139, 9.474, 22.571], [3.992, 0.723, 22.145], [9.462, 2.313, 18.074], [6.578, 5.973, 21.049], [9.128, 6.185, 17.845], [3.993, 7.723, 22.149], [7.949, 9.478, 22.52], [7.101, 0.854, 16.819], [2.742, 4.226, 20.561], [1.474, 9.452, 19.008], [9.243, 7.724, 22.149], [10.392, 2.473, 22.57], [10.713, 0.724, 20.755], [0.693, 4.1, 17.104], [9.622, 0.653, 15.468], [5.139, 2.472, 22.574], [4.015, 3.476, 14.147], [2.522, 2.159, 16.153], [2.533, 0.612, 18.387], [7.949, 5.975, 22.522], [7.027, 4.239, 17.345], [6.55, 6.315, 18.947], [2.741, 7.724, 20.565], [1.329, 9.474, 21.045], [9.244, 0.724, 22.15], [6.005, 0.265, 12.278], [2.846, 1.742, 14.233], [4.464, 1.033, 17.71], [7.166, 7.339, 14.982], [4.759, 9.475, 15.667], [10.478, 4.863, 12.97], [2.893, 1.579, 12.297], [1.443, 6.014, 18.954], [9.07, 8.022, 11.877], [6.975, 0.337, 14.011], [7.942, 1.656, 15.008], [5.329, 2.414, 11.653]]}, "run_times": ["melt and quench of 2 cells with the learned potential PET-MAD, 64 runs (156 atoms): 2,024 to 5,084 s each on 4 vCPUs (AMD EPYC, Intel Xeon).", "r²SCAN relaxation, 128 runs (156 atoms): 91 to 918 s each on 16 vCPUs (AMD EPYC, Intel Xeon).", "HSE06 single point, 4 runs (156 atoms): 401 to 711 s each on 16 vCPUs (AMD EPYC, Intel Xeon)."]}